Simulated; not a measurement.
{"fragment": "MoCp(CO)2", "formula": "MoC7H5O2", "abbreviations": {"Cp": "cyclopentadienyl, C5H5"}, "face": "Mo(111)", "about": "Part of a network of reactions for the thermal atomic layer deposition of Mo on itself. The slab was cut from the crystal at rev-vdW-DF2's lattice (a = 3.149 Å), and is 9.7 Å thick, with its lowest 50% of atoms held. In rev-vdW-DF2 its surface energy is 8% above that of the lowest face that was tried, (110). In rev-vdW-DF2's tests of this slab with Cl, CO and an adatom, a finer k-mesh than the energies' moved an energy of adsorption by up to 0.03 eV (1.5%), a wider cell (where the site was the same) by 0.010 eV (0.6%), and more held layers by 0.06 eV (3.7%), where the percentages are of those energies' mean size.", "method": "Plane-wave PAW DFT. rev-vdW-DF2 made the structures and vibrations, from starts that learned potentials proposed, and r²SCAN+rVV10, optB88-vdW and RPBE are single points on those structures. optB88-vdW is close kin to rev-vdW-DF2, so their agreement shows little, and RPBE has no dispersion, so it binds large fragments too weakly. A star marks what is adsorbed. Each fragment is alone in its cell on a clean face, where a film that grows is crowded and rough. Energies are electronic, with no zero-point energy unless they say so. The slab is Mo108, with its lowest 54 atoms held, in a cell of 1.55 nm² by 27.5 Å, with a dipole correction. Its k-mesh is 2×2 shifted for structures and 2×2 shifted for energies, which are extrapolated from a Gaussian smearing of 0.2 eV. Each energy had a search for lower electronic states. rev-vdW-DF2's also tested for a magnet, and the other methods have spin only where it found one. Free molecules and solids were relaxed in rev-vdW-DF2 too, in cells and meshes of their own, and each method has one cutoff for them and the slab. Atoms count as bonded within 1.22 times the sum of their covalent radii plus 0.1 Å, and hollows of different stacking aren't told apart. Wavenumbers are with the slab held still, so by the reduced mass the stretch of a bond to one of its atoms is too low, by up to about half where that atom is much the lighter.", "search": "The learned potential PET-MAD relaxed 112 starts, which were made by docking it at random sites. It then tried 96 changes to the lowest. Another learned potential relaxed 144 more starts. DFT relaxed 4 of the proposed structures.", "known_errors": ["Against 9 binding energies of H, O and small molecules on Ru, Rh and Ir, derived from measurements, the mean absolute error was 0.33 eV (29% of the mean size) in rev-vdW-DF2, 0.49 (43%) in r²SCAN+rVV10, 0.33 (29%) in optB88-vdW and 0.29 (25%) in RPBE. In rev-vdW-DF2, all of them were too strong. RPBE's error is mostly that of NH₃ and two alkanes, which it binds too weakly or not at all. In rev-vdW-DF2, 7 differences between them of over 0.2 eV (0.61 on average) were 25% off, and 100% had the right sign. So rev-vdW-DF2 missed our pass mark (0.2 eV and 25%, with differences under 50% off and 85% right in sign). Trends between faces are barely tested. No measured case had a halogen, a precursor or a large ligand, or was on Mo or a compound.", "In all 26 whole reactions that were checked against tabulated enthalpies (of metal halides, carbonyls and RuO₄), all four methods put the way from the gaseous precursor to the film too far uphill, by a mean 1.6 to 1.9 eV a molecule (47% to 57% of the mean size). Their spread doesn't show this error, and how it's shared among the steps is unknown.", "A random 75 early fragments were searched again, about three times as hard and from another seed. In rev-vdW-DF2 that found a state over 0.1 eV lower (3% of a mean formation energy) in 6 of them, by at most 0.8 eV. The larger ones among them had had about 50 to 65 starts on PET-MAD, where later ones have 112."], "first_starts_that_became_something_else_on_PET-MAD": {"MoH(cyclo[CCHCHCHCH])(CO)2*": 6, "MoCp(CO)* + CO*": 1, "MoH(cyclo[C(O)CH(CHC)CHCH])(CO)*": 1, "MoH(cyclo[CCHCHCHCH])(CO)* + CO*": 1}, "formation_energy_eV": {"reaction": "Mo(solid) + 7 CH4(g) + 2 H2O(g) → MoCp(CO)2* + 13.5 H2(g)", "rev-vdW-DF2": 5.39, "r²SCAN+rVV10": 6.18, "optB88-vdW": 5.44, "RPBE": 8.44, "range": "3.05 eV, 48% of their mean size (0.79 eV without RPBE)", "signs": "agree"}, "in_rev-vdW-DF2": {"bonded": "Mo to 7 Mo; C to 1 Mo (×2); C to 2 Mo (×4); O to 2 Mo (×2)", "bonds_to_the_slab_Å": {"Mo1–Mo(s)": [2.64, 2.67, 2.95, 2.95, 2.97, 2.97, 3.32], "C4–Mo(s)": [2.37], "C6–Mo(s)": [2.34, 2.42], "C8–Mo(s)": [2.34, 2.42], "C10–Mo(s)": [2.37], "C12–Mo(s)": [2.07, 2.13], "O13–Mo(s)": [2.19, 2.27], "C14–Mo(s)": [2.07, 2.13], "O15–Mo(s)": [2.19, 2.27]}, "own_bonds_Å": {"Mo1–C2": 2.15, "Mo1–C4": 2.44, "C2–C4": 1.46, "C4–C6": 1.5, "C6–C8": 1.51, "Mo1–C10": 2.43, "C2–C10": 1.46, "C8–C10": 1.5, "Mo1–C12": 2.15, "C12–O13": 1.32, "Mo1–C14": 2.15, "C14–O15": 1.32}, "bader_charge_e": -2.71, "bader_charges_e": {"Mo1": 0.84, "C2": -0.18, "C4": -0.28, "C6": -0.29, "C8": -0.29, "C10": -0.28, "C12": -0.08, "O13": -1.12, "C14": -0.08, "O15": -1.12}, "work_function_eV": {"clean": 4.27, "with_it": 4.11}, "d_band_centre_of_the_bonded_atoms_when_clean_eV": -0.15, "largest_move_of_a_slab_atom_Å": 0.44, "wavenumbers_cm-1": "133 142 158 167 180 199 207 225 286 291 292 303 344 366 377 384 407 527 541 551 573 663 698 715 760 774 833 848 874 912 945 998 1008 1097 1129 1172 1209 1217 1281 1292 2926 2938 2999 3001 3091", "poses_and_their_eV_above_it_on_the_structures_mesh": [["Mo to 7 Mo; C to 1 Mo (×2); C to 2 Mo (×4); O to 2 Mo (×2)", 0.0], ["Mo to 4 Mo; C to 3 Mo; O to 1 Mo; C to 4 Mo; O to 2 Mo", 0.01]], "structure_Å": "Mo1 0.00 0.00 1.07; C2 0.98 -0.56 2.90; H3 0.45 -0.26 3.80; C4 2.10 0.14 2.30; H5 2.51 1.04 2.78; C6 2.99 -0.86 1.62; H7 4.05 -0.89 1.91; C8 2.24 -2.16 1.62; H9 2.79 -3.07 1.91; C10 0.93 -1.89 2.30; H11 0.35 -2.69 2.78; C12 -0.54 2.08 1.26; O13 0.08 3.23 1.42; C14 -2.07 -0.58 1.26; O15 -2.76 -1.69 1.42; Mo(s) 0.29 -0.17 -1.58; Mo(s) 2.49 -1.44 -0.59; Mo(s) 0.32 2.39 -0.67; Mo(s) -1.91 -1.47 -0.67; Mo(s) 0.41 -2.77 0.16; Mo(s) -2.19 1.27 0.32; Mo(s) 2.60 1.03 0.16; Mo(s) 0.25 4.96 0.08; Mo(s) -4.17 -2.70 0.08"}, "run_times": ["a search for a fragment's poses with the learned potential PET-MAD (123 atoms): 939 s on 16 vCPUs (AMD EPYC).", "relaxations with a learned potential, and not DFT (123 atoms): 34 s on one shared H100.", "rev-vdW-DF2 relaxation of a slab, 5 runs (108 to 123 atoms): 110 to 3,544 s each on 16 vCPUs (AMD EPYC, Intel Xeon).", "rev-vdW-DF2 single point on a slab, with a search for lower electronic states, 4 runs (108 to 123 atoms): 54 to 1,179 s each on 16 vCPUs (AMD EPYC).", "r²SCAN+rVV10 single point on a slab, with a search for lower electronic states, 2 runs (108 to 123 atoms): 330 to 369 s each on 16 vCPUs (AMD EPYC, Intel Xeon).", "optB88-vdW single point on a slab, with a search for lower electronic states, 2 runs (108 to 123 atoms): 64 to 168 s each on 16 vCPUs (AMD EPYC, Intel Xeon).", "RPBE single point on a slab, with a search for lower electronic states, 2 runs (108 to 123 atoms): 70 to 135 s each on 16 vCPUs (AMD EPYC, Intel Xeon).", "rev-vdW-DF2 force constants of an adsorbate by finite differences in the DFT code, 3 runs (123 atoms): 2,250 to 3,721 s each on 16 vCPUs (Intel Xeon)."]}